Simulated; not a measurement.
{"formula": "ScSbSe", "space_group": "P4/nmm", "property": "dilute substitutional solute", "of": {"solute": "As"}, "method": {"name": "r²SCAN supercell, relaxed in a fixed cell and corrected for its strain", "program": "dft", "known_error": "In pure non-magnetic metals, plain r²SCAN missed 22 measured heats of solution by 0.13 eV on average and up to 0.5, 32 changes of volume by 0.6 Å³ and up to 3.8, with transition metals' the worst, and 18 bindings with a vacancy by 0.07 eV and up to 0.2, and all three heats at saturation were 0.3 to 0.7 eV too high; no compound was checked."}, "notes": ["One atom of As took the place of one of Se or Sb or Sc in a supercell of 48 atoms that repeats every 10.9 Å, and the atoms were relaxed in the fixed cell. Each of three unlike sites was calculated.", "The values leave out spin–orbit coupling."], "structure": {"origin_choice": 2, "cell": {"a": 3.855, "c": 9.831}, "sites": [["Sc", "2c", 0.25, 0.25, 0.1325], ["Sb", "2c", 0.25, 0.25, 0.4415], ["Se", "2c", 0.25, 0.25, 0.8557]], "relaxed_in": "r²SCAN", "starting_structure": "a calculated one from the Alexandria database"}, "values": {"replaces": "Se", "heat_of_solution_from_its_element_eV": -1.13, "chemical_potential_of_the_replaced_atom_for_that_heat_from_its_element_eV": -1.79, "heat_of_solution_at_saturation_eV": -0.16, "change_of_volume_Å3_per_solute_atom": -0.7}, "ground_state": {"method": "r²SCAN", "program": "dft", "energy_above_hull_meV_per_atom": 103, "magnetic_order": "none"}, "notes_on_the_results": {"notes": ["Its heat of solution on Se is −1.13 eV, counted from black As (space group Cmce, not its usual form), so dissolving it gives off heat. By these energies the host lies above a mixture of other phases, and so can't grow in equilibrium. The conditions that those would set stand in for its growth, with a chemical potential, counted from the element at 0 K, of −1.79 eV for Se. The heat would be −0.02 eV on Sb and 2.03 eV on Sc. At saturation the heat on Se is −0.16 eV, with chemical potentials, counted from the elements at 0 K, of −0.97 eV for As and −1.79 eV for Se, in equilibrium with elemental Sb, solid ScSb from the Materials Project, solid Sc₂Se₃ from the Materials Project and solid Sc₆As₅Se from Alexandria. That heat depends on how stable solid Sc₆As₅Se really is, for which only a predicted structure was used. With little or no cost even then, it may dissolve far beyond the dilute limit, or form a compound that isn't listed. The host lies 103 meV per atom above its competing phases of other formulas, and is taken as level with them for the chemical potentials, which is a convention: setting them by the host and some of those phases could move a heat by many times that much.", "With the As on Se, relaxing moves the nearest atoms: 5 Sc by 0.06 Å inwards. The As ends 0.03 Å off the site, and as nearest neighbours has 5 Sc at 2.67 to 2.71 Å. By the cell's stress and the host's bulk modulus, each atom of As would shrink the crystal by 0.7 Å³, or 3% of a mean atom's volume. This state has no moments, and no run started with one on the solute.", "On Sb the As would change the volume by −8.0 Å³, has next to no moment, and has 4 Sb at 2.86 Å and 1 Sc at 2.95 Å. On Sc it would change the volume by +14.8 Å³, ends 1.03 Å off the site, has a moment of 0.39 μB, and has 1 Sb at 2.51 Å and 4 Se at 2.95 Å.", "No site between the atoms was calculated. Each cell was relaxed again after the As had been pushed 0.3 Å off its place, so that no symmetry could hold it. That gained no more than 0.02 eV. A lower form may still have been missed. Zero-point motion and the entropy of vibrations are left out."]}, "run_times": {"this_property": ["Choice of a supercell: 2 s on 16 vCPUs (AMD EPYC).", "r²SCAN single point, 3 runs (6 atoms, 1,176 k-points): 16 s each on 4 vCPUs (Intel Xeon), summing to 48 s.", "r²SCAN single point, 6 runs (48 atoms): from 17 s (16 k-points, spin-polarised) to 2.5 min (147 k-points) on 16 vCPUs, summing to 7.5 min.", "r²SCAN relaxation in a fixed cell, 10 runs (48 atoms, 16 k-points): from 13 s (4 steps) to 5.1 min (spin-polarised, 7 steps) on 16 vCPUs, summing to 14 min.", "Together these used 5.7 vCPU-hours.", "Its runs, timed or not, include those on the perfect crystal, but not any shared ones behind its elements' energies and its competing phases."]}}